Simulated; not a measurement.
{"formula": "PbMoO4", "space_group": "I4_1/a", "property": "relaxed structure and formation energy", "method": {"name": "r²SCAN", "program": "dft", "known_error": "On oxides and halides in our tests, it missed measured formation enthalpies by 0.07 eV per atom and volumes by 1% on average. Its competing phases and elements may have used any of our builds. Put on one zero, their energies agreed within 0.13 meV per atom in nine of ten, but about one magnetic run in fifty ended in another state."}, "notes": ["A learned potential took the relaxation's first steps, and DFT finished it. No distortion of lower symmetry was looked for, except any that an order of spins or orbitals brings, so the crystal may be unstable against one.", "The values with spin–orbit coupling rest on a further run, with no atom moved. All the others leave it out. In our tests on four compounds of Pb, formation energies lay 0.12 eV per atom below measured enthalpies on average without the coupling, and 0.03 below with it.", "The hull is built from a list of measured and predicted phases of these elements, in the same method. Most of those were relaxed by a learned potential and then loosely by DFT, which in a few left the potential's cell as it was.", "In our tests the cohesive energies of 22 transition metals missed by 0.4 eV per atom on average, and a compound carries its elements' errors in proportion.", "Without spin–orbit coupling, which lowers free atoms of Tl, Pb, Bi and Po, the cohesive energy is too high.", "The formation energy is relative to fcc Pb, bcc Mo and O₂ molecules.", "The gap in r²SCAN is typically 20 to 30% too narrow, by our tests.", "With spin–orbit coupling a gap in r²SCAN is usually too narrow, so it needn't be nearer the real one than the gap without."], "caution": "Some of these results are doubtful; see the notes after them.", "structure": {"origin_choice": 2, "cell": {"a": 5.455, "c": 12.065}, "sites": [["Pb", "4a", 0, 0.25, 0.125], ["Mo", "4b", 0, 0.25, 0.625], ["O", "16f", 0.1385, 0.0166, 0.7063]], "relaxed_in": "r²SCAN", "before_relaxation": {"source": "a measured one from the Crystallography Open Database", "space_group": "I4_1/a", "origin_choice": 2, "cell": {"a": 5.431, "c": 12.106}, "sites": [["Pb", "4a", 0, 0.25, 0.125], ["Mo", "4b", 0, 0.25, 0.625], ["O", "16f", 0.1366, 0.0148, 0.7061]]}}, "values": {"formation_energy_eV_per_atom": -1.974, "energy_above_hull_meV_per_atom": 0, "cohesive_energy_eV_per_atom": 5.28, "band_gap_eV": 2.99, "gap_is_direct": false, "least_direct_gap_eV": 3.13, "density_g_per_cm3": 6.79, "volume_Å3_per_atom": 14.96, "magnetic_order": "none", "formation_energy_with_spin_orbit_eV_per_atom": -1.912, "band_gap_with_spin_orbit_eV": 2.86, "least_direct_gap_with_spin_orbit_eV": 3.0, "dimensions_of_bonding": 3, "is_polar": false, "nearest_neighbours_Å": {"Mo–O": 1.78, "Pb–O": 2.61}, "neighbours": {"Pb": "8 O (4 at 2.61 and 4 at 2.64 Å) [PbO₈ triangular dodecahedron]", "Mo": "4 O at 1.78 Å [MoO₄ tetrahedron]", "O": "1 Mo at 1.78 Å and 2 Pb at 2.61 and 2.64 Å"}, "shortest_distances_of_other_pairs_Å": {"Pb–Mo": 3.86}, "lowest_mixture_of_other_formulas": [{"formula": "Pb2MoO5", "space_group": "C2/m", "share_of_atoms": 0.667, "formation_energy_eV_per_atom": -1.796, "structure_is_from": "the Materials Project"}, {"formula": "MoO3", "space_group": "P2_1/c", "share_of_atoms": 0.333, "formation_energy_eV_per_atom": -2.069, "structure_is_from": "the Materials Project"}], "energy_above_that_mixture_meV_per_atom": -87}, "measured": ["Measured at an unlisted temperature: a = 5.431 Å and c = 12.106 Å (Leciejewicz, Zeitschrift für Kristallographie 121, 158, 1965; COD 9008105). The relaxed volume is 0.5% larger. In the measured cell, the relaxed fractional coordinates put every atom within 0.02 Å of its measured place.", "The measured enthalpy of formation is −1.818 eV per atom, at 298 K, by solution calorimetry, taken here to be of the form with space group I4_1/a (quoted by van Hattem et al., Journal of Alloys and Compounds, 2024).", "The measured bulk modulus is 67 ± 4 GPa, at room temperature, by x-ray diffraction under pressure, on a powder (Errandonea et al., arXiv:1010.2028, 2010).", "The measured pressure of the first change of structure is 10.7 GPa, to the monoclinic M-fergusonite structure, at room temperature, by x-ray diffraction, on a powder (Errandonea et al., arXiv:1010.2028, 2010).", "The measured melting point is 1338 K, by differential scanning calorimetry (van Hattem et al., Journal of Alloys and Compounds, 2024).", "The measured heat capacity is 19.9 J/(K·mol of atoms), at 298.15 K (quoted by van Hattem et al., Journal of Alloys and Compounds, 2024).", "The measured standard entropy is 26.82 J/(K·mol of atoms), at 298.15 K, from low-temperature heat capacities (assessed by van Hattem et al., Journal of Alloys and Compounds, 2024).", "The measured mean linear thermal expansion is 18.7 × 10⁻⁶/K, from 298 to 1,173 K, by X-ray diffraction, on a powder (van Hattem et al., Journal of Alloys and Compounds, 2024).", "The measured linear thermal expansion is 12.19 × 10⁻⁶/K, in the basal plane, from 303 to 623 K, by X-ray diffraction (quoted by van Hattem et al., Journal of Alloys and Compounds, 2024). Expansion usually quickens as a crystal warms, so a value that takes in higher temperatures tends to lie above the one at 300 K.", "The measured thermal conductivity of the lattice is 1.5 W/(m K) (quoted by Farley, thesis, 1973).", "The measured static permittivity is 40.6, along c, at 297.5 K, by dielectric measurement at 1.59 kHz, on a single crystal (quoted by Young and Frederikse, Journal of Physical and Chemical Reference Data, 1973).", "The measured static permittivity is 34, in the basal plane, at 297.5 K, by dielectric measurement at 1.59 kHz, on a single crystal (quoted by Young and Frederikse, Journal of Physical and Chemical Reference Data, 1973).", "The measured refractive index is 2.262, for light of 632.8 nm polarised along c (quoted by Mytsyk et al., Optical Materials, 2016).", "The measured refractive index is 2.386, for light of 632.8 nm polarised in the basal plane (quoted by Mytsyk et al., Optical Materials, 2016).", "The measured quadrupole coupling of its Mo atoms is 2.03 MHz, for ⁹⁵Mo (quoted by Sen et al., The Journal of Physical Chemistry C, 2025).", "The measured heat of fusion is 10.38 kJ per mole of atoms, at 1,338 K, by differential scanning calorimetry, on a powder (van Hattem et al., Journal of Alloys and Compounds, 2024).", "The measured elastic constants are C₁₁ = 109.2 GPa, C₁₂ = 68.3 GPa, C₁₃ = 52.8 GPa, C₃₃ = 91.7 GPa, C₄₄ = 26.7 GPa and C₆₆ = 33.7 GPa, on a single crystal (quoted by Mytsyk et al., Optical Materials, 2016).", "A measured enthalpy of formation is usually for about 298 K, and from the elements in their standard states. It includes zero-point motion and the heat that the compound and its elements take up from 0 K, which a calculated formation energy leaves out.", "Measured: density 6.8 g/cm³ (wulfenite, given as specific gravity).", "Measured: density 6.92 g/cm³ (scheelite).", "Measured: density 6.92 g/cm³ (293 K).", "Measured: formation enthalpy -1060 kJ/mol (solution calorimetry).", "Measured: formation enthalpy -1051.9 kJ/mol (wulfenite, 298.15 K).", "Measured: volume 14.90 Å³/atom (diffraction).", "Measured: volume 14.88 Å³/atom (diffraction)."], "notes_on_the_results": {"notes": ["Through its 8 O, Pb shares edges with 4 Pb, and corners with 8 Mo. Through its 4 O, Mo shares corners with 8 Pb.", "The MoO₃ in the mixture lies 28 meV per atom below a measured form, which is in space group Pnma (COD 9014987).", "Learned potentials relaxed some other structures of this formula and put them higher, and DFT didn't calculate them, so one may still be lower. The nearest is in space group P2_1/c, and is estimated to lie about 40 meV per atom higher.", "The relaxed crystal is itself among the listed phases, one from the Materials Project, and the Materials Project or the COD lists a sample in its space group.", "No moments survive from a start with parallel spins.", "The band gap is indirect, from a point near k = (0.34, 0.4, 0) to a point near k = (0.47, 0.03, 0.08). The least direct gap lies at a point near k = (0.47, 0.01, 0). Here k is in the reciprocal axes of the conventional cell."]}, "run_times": {"relaxation_and_ground_state": ["r²SCAN single point, 2 runs (12 atoms): 5 s (32 k-points) and 10 s (75 k-points, spin-polarised) on 4 vCPUs (Intel Xeon).", "r²SCAN relaxation (12 atoms, 75 k-points, 5 steps): 10 s on 4 vCPUs (Intel Xeon).", "r²SCAN relaxation (12 atoms, 200 k-points, 2 steps): 7 s on 16 vCPUs (Intel Xeon).", "r²SCAN single point with band energies, 3 runs (12 atoms, 75 k-points): from 7 s (bands at 15 k-points) to 12 s (bands at 42 k-points) on 4 vCPUs (Intel Xeon), summing to 30 s.", "r²SCAN+SOC single point with band energies, 2 runs (12 atoms, 32 k-points): 5 s (bands at 11 k-points) and 9 s (with a search for the band edges over many further k-points) on 16 vCPUs (Intel Xeon).", "Together these used 9.3 vCPU-minutes."]}}